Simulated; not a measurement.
{"formula": "Ti5TaC6", "space_group": "C2/m", "property": "Raman spectrum", "method": {"name": "harmonic modes at Γ, from force constants by perturbation theory in r²SCAN", "program": "The DFT code, with our own scripts for the modes and their symmetries", "known_error": "In our tests on 8 metals, half of 23 measured Raman lines were met within 2.1%, but three were 13 to 15% off."}, "notes": ["Only a few kinds of bond are examined in naming a mode's motion, so it may also stretch others.", "The lines' areas aren't calculated.", "The k-points can move a metal's low modes far: in our tests a denser mesh raised one by half in one metal, and made a large imaginary one real in another.", "The values leave out spin–orbit coupling."], "caution": "Some of these results are doubtful; see the notes after them.", "structure": {"cell": {"a": 5.331, "b": 9.233, "c": 5.331, "beta": 109.47}, "sites": [["Ti", "2a", 0, 0, 0], ["Ti", "4g", 0, 0.3323, 0], ["Ti", "4h", 0, 0.1664, 0.5], ["Ta", "2d", 0, 0.5, 0.5], ["C", "4i", 0.2488, 0, 0.7506], ["C", "8j", 0.2489, 0.1673, 0.2487]], "relaxed_in": "r²SCAN", "starting_structure": "a calculated one from the Alexandria database"}, "values": {"lines_allowed_by_symmetry": 15, "strongest_line_cm-1": null, "strongest_line_percent_of_area": null, "strongest_line_efficiency_1e-9_per_cm_per_sr": null, "total_efficiency_1e-9_per_cm_per_sr": null, "lines": [{"frequency_cm-1": 262, "symmetry": "Bg", "kinetic_energy_and_motion": "Ti 99%"}, {"frequency_cm-1": 289, "symmetry": "Bg", "kinetic_energy_and_motion": "Ti 100%"}, {"frequency_cm-1": 307, "symmetry": "Ag", "kinetic_energy_and_motion": "Ti 100%"}, {"frequency_cm-1": 326, "symmetry": "Bg", "kinetic_energy_and_motion": "Ti 100%"}, {"frequency_cm-1": 380, "symmetry": "Ag", "kinetic_energy_and_motion": "Ti 100%"}, {"frequency_cm-1": 381, "symmetry": "Bg", "kinetic_energy_and_motion": "Ti 100%"}, {"frequency_cm-1": 569, "symmetry": "Bg", "kinetic_energy_and_motion": "C 99%; stretches Ti–C"}, {"frequency_cm-1": 572, "symmetry": "Ag", "kinetic_energy_and_motion": "C 100%; stretches Ti–C"}, {"frequency_cm-1": 576, "symmetry": "Bg", "kinetic_energy_and_motion": "C 100%; stretches Ti–C"}, {"frequency_cm-1": 587, "symmetry": "Bg", "kinetic_energy_and_motion": "C 100%; stretches Ti–C"}, {"frequency_cm-1": 603, "symmetry": "Ag", "kinetic_energy_and_motion": "C 100%; stretches Ti–C"}, {"frequency_cm-1": 636, "symmetry": "Bg", "kinetic_energy_and_motion": "C 100%; stretches Ta–C and Ti–C"}, {"frequency_cm-1": 691, "symmetry": "Ag", "kinetic_energy_and_motion": "C 100%; stretches Ti–C"}, {"frequency_cm-1": 692, "symmetry": "Ag", "kinetic_energy_and_motion": "C 100%; stretches Ti–C"}, {"frequency_cm-1": 765, "symmetry": "Ag", "kinetic_energy_and_motion": "C 100%"}], "optical_modes_by_where_symmetry_allows_them": {"Raman": "7Ag + 8Bg", "infrared": "7Au + 11Bu"}}, "ground_state": {"method": "r²SCAN", "program": "dft", "energy_above_hull_meV_per_atom": 0, "magnetic_order": "none"}, "notes_on_the_results": {"notes": ["In r²SCAN the crystal has no gap, so any laser would be in resonance.", "A separate calculation of its harmonic spectrum, by frozen waves, found no imaginary mode at its own wavevectors."]}, "run_times": {"this_property": ["r²SCAN DFPT Γ-point phonons with their ground state (12 atoms, 768 k-points): 23 min on 16 vCPUs (Intel Xeon)."]}}